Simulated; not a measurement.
{"formula": "Hg2Mo5O16", "space_group": "P2/c", "property": "spin–orbit splittings at the band edges", "method": {"name": "r²SCAN with spin–orbit coupling", "program": "dft", "known_error": "In our tests on 11 semiconductors with no atom heavier than tellurium, r²SCAN's split-off energies were typically 5% under the measured ones (in Carrier and Wei, arXiv:cond-mat/0403409), while its gaps are usually too narrow, and its spin splittings have had only one test against measurement (Sakano et al., arXiv:1205.3005)."}, "notes": ["The bands, and so the gap, were made self-consistent with spin–orbit coupling, with no atom moved.", "The crystal has an inversion, which with time reversal keeps every level twofold, so no band's spins are split.", "Coordinates of k are in the reciprocal axes of the conventional cell.", "The remaining notes are on the crystal's structure and ground state.", "The gap in r²SCAN is typically 20 to 30% too narrow, by our tests."], "values": {"r²SCAN_gap_without_the_coupling_eV": 2.54, "r²SCAN_gap_with_the_coupling_eV": 2.53, "valence_top_at": "zone-boundary point k = (0.5, 0.5, 0)", "conduction_bottom_at": "near k = (0.12, 0, 0.17)", "valence_spin_splitting_meV": 0, "valence_spin_splitting_coefficient_α_eV_Å": 0, "conduction_spin_splitting_meV": 0, "conduction_spin_splitting_coefficient_α_eV_Å": 0}, "structure": {"cell": {"a": 9.245, "b": 5.502, "c": 14.266, "beta": 109.88}, "sites": [["Hg", "4g", 0.4089, 0.2246, 0.2998], ["Mo", "2e", 0, 0.1325, 0.25], ["Mo", "4g", 0.1325, 0.3228, 0.5888], ["Mo", "4g", 0.2329, 0.2239, 0.9298], ["O", "4g", 0.0139, 0.176, 0.6557], ["O", "4g", 0.062, 0.3252, 0.1767], ["O", "4g", 0.1217, 0.3992, 1.0017], ["O", "4g", 0.1557, 0.0945, 0.513], ["O", "4g", 0.2105, 0.0403, 0.3344], ["O", "4g", 0.2756, 0.4588, 0.8655], ["O", "4g", 0.3096, 0.3516, 0.6762], ["O", "4g", 0.4052, 0.1698, 0.0209]], "relaxed_in": "r²SCAN", "starting_structure": "a calculated one from the Materials Project"}, "ground_state": {"method": "r²SCAN", "program": "dft", "energy_above_hull_meV_per_atom": 19, "magnetic_order": "none"}, "notes_on_the_results": {"notes": ["Without the coupling, neither edge is a threefold level that lies clear of the other bands, so no split-off energy is given."]}, "run_times": {"this_property": ["r²SCAN+SOC single point with band energies (46 atoms, 12 k-points, with a search for the band edges over many further k-points): 46 s on 16 vCPUs (AMD EPYC)."]}}